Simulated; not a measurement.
{"formula": "HfRuPtCu", "space_group": "Pmmm", "property": "magnetic moments under pressure", "method": {"name": "r²SCAN, from cells of slightly less and more volume with the shape and atoms relaxed, at 0 K", "program": "dft", "known_error": "In our tests of r²SCAN on three strongly magnetic metals, the net moment's fall with pressure was within 12% of the measured one in two of them, but three times too small in YFe₂, and in 29 crystals whose d ln m/d ln V was 1 or more, another meta-GGA found no magnetic order in half, and typically differed by a factor of two in the rest."}, "notes": ["The values leave out spin–orbit coupling.", "The remaining notes are on the crystal's structure and ground state.", "The magnetic orders were compared without spin–orbit coupling, which is strong on Ru, and can change which is lowest."], "caution": "The crystal's structure or ground state is in some doubt; see the notes after the results.", "structure": {"cell": {"a": 3.682, "b": 3.946, "c": 4.12}, "sites": [["Hf", "1a", 0, 0, 0], ["Ru", "1f", 0.5, 0.5, 0], ["Pt", "1d", 0.5, 0, 0.5], ["Cu", "1g", 0, 0.5, 0.5]], "relaxed_in": "r²SCAN", "starting_structure": "a calculated one from the Alexandria database"}, "values": {"log_moment_slope_with_log_volume": 5.47, "hydrostatic_bulk_modulus_GPa": 213}, "ground_state": {"method": "r²SCAN", "program": "dft", "energy_above_hull_meV_per_atom": 75, "magnetic_order": "ferromagnetic"}, "notes_on_the_results": {"notes": ["With 2% less and more volume (steps of 0.02 in ln V), and the shape and atoms relaxed, in the same magnetic order, the pressure changes by +4.46 and −4.06 GPa, which is a bulk modulus of 213 GPa. Each 1% of volume changes a by 0.24%, b by 0.41% and c by 0.35%.", "The integral of the spin density's size, which is 0.14 μB per atom, changes by −11.86% when squeezed and by +10.01% when stretched, so d ln m/d ln V is 5.47. The net moment changes by −0.043 and +0.035 μB per formula unit.", "The remaining notes are on the crystal's structure and ground state.", "DFT often gives a metal weak moments that the real one lacks, so this one's may not be real."]}, "run_times": {"this_property": ["r²SCAN relaxation in a fixed cell, 6 runs (4 atoms, 3,432 k-points, spin-polarised, 1 step): 19 to 50 s each on 16 vCPUs (Intel Xeon), summing to 3.5 min."]}}